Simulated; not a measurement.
{"formula": "Pd5Pt2Ag2", "space_group": "P-1", "property": "relaxed structure and formation energy", "method": {"name": "r²SCAN", "program": "dft", "known_error": "On alloys and other crystals with few anions or none in our tests, it missed measured formation enthalpies by 0.05 eV per atom and volumes by 1.5% on average. Its competing phases and elements may have used any of our builds. Put on one zero, their energies agreed within 0.13 meV per atom in nine of ten, but about one magnetic run in fifty ended in another state."}, "notes": ["A learned potential took the relaxation's first steps, and DFT finished it. No distortion of lower symmetry was looked for, except any that an order of spins or orbitals brings, so the crystal may be unstable against one.", "The values with spin–orbit coupling rest on a further run, with no atom moved and the spins started along c. All the others leave it out.", "The hull is built from a list of measured and predicted phases of these elements, in the same method. Most of those were relaxed by a learned potential and then loosely by DFT, which in a few left the potential's cell as it was.", "In our tests the cohesive energies of 22 transition metals missed by 0.4 eV per atom on average, and a compound carries its elements' errors in proportion.", "The states at the Fermi level are averaged over about 0.1 eV.", "A label such as Pd1 counts that element's sites, in the structure's order.", "The formation energy is relative to fcc Pd (ferromagnetic in r²SCAN, unlike the real metal; the moments lower that metal by about 10 meV per Pd atom), fcc Pt and fcc Ag.", "Our list of phases has no other structure of this formula, so none was compared."], "caution": "Some of these results are doubtful; see the notes after them.", "values": {"formation_energy_eV_per_atom": -0.025, "energy_above_hull_meV_per_atom": 34, "cohesive_energy_eV_per_atom": 4.2, "band_gap_eV": 0.0, "states_at_fermi_level_per_eV_per_atom": 1.1, "unenhanced_sommerfeld_coefficient_mJ_per_K2_per_mol_of_atoms": 2.6, "density_g_per_cm3": 13.6, "volume_Å3_per_atom": 15.44, "magnetic_order": "ferromagnetic", "kind_of_order_is_decided_in_this_method": false, "net_moment_μB_per_formula_unit": 1.73, "formation_energy_with_spin_orbit_eV_per_atom": -0.027, "band_gap_with_spin_orbit_eV": 0.0, "states_at_fermi_level_with_spin_orbit_per_eV_per_atom": 1.26, "dimensions_of_bonding": 3, "is_polar": false, "nearest_neighbours_Å": {"Pd–Pt": 2.76, "Pt–Pt": 2.76, "Pd–Ag": 2.77, "Pd–Pd": 2.78}, "neighbours": {"Pd1": "6 Pt (2 at 2.76 and 4 at 2.80 Å), 2 Ag at 2.80 Å and 4 Pd (2 at 2.80 and 2 at 2.81 Å) [cuboctahedron]", "Pd2": "4 Ag (1 at 2.77, 1 at 2.78 and 2 at 2.81 Å), 6 Pd at 2.78 to 2.81 Å and 2 Pt at 2.78 and 2.81 Å [cuboctahedron]", "Pd3": "6 Pd at 2.78 to 2.82 Å, 2 Pt at 2.78 and 2.80 Å and 4 Ag at 2.78 to 2.81 Å [cuboctahedron]", "Pt": "3 Pt (1 at 2.76, 1 at 2.78 and 1 at 2.83 Å), 7 Pd at 2.76 to 2.81 Å and 2 Ag at 2.83 and 2.84 Å [cuboctahedron]", "Ag": "9 Pd at 2.77 to 2.81 Å, 1 Ag at 2.78 Å and 2 Pt at 2.83 and 2.84 Å [cuboctahedron]"}, "lowest_mixture_of_other_formulas": [{"formula": "Pd2PtAg", "space_group": "Cmmm", "share_of_atoms": 0.778, "formation_energy_eV_per_atom": -0.066, "structure_is_from": "OQMD"}, {"formula": "Pd6PtAg", "space_group": "Fm-3m", "share_of_atoms": 0.222, "formation_energy_eV_per_atom": -0.036, "structure_is_by_analogy": true}], "energy_above_that_mixture_meV_per_atom": 34}, "structure": {"cell": {"a": 4.826, "b": 4.828, "c": 7.402, "alpha": 90.02, "beta": 108.62, "gamma": 119.9}, "sites": [["Pd", "1a", 0, 0, 0], ["Pd", "2i", 0.2275, 0.4514, 0.3331], ["Pd", "2i", 0.4441, 0.8857, 0.6677], ["Pt", "2i", 0.3315, 0.6699, 0.9997], ["Ag", "2i", 0.1078, 0.2199, 0.6647]], "relaxed_in": "r²SCAN", "before_relaxation": {"source": "a calculated one from the Alexandria database", "space_group": "P-1", "cell": {"a": 4.874, "b": 4.879, "c": 7.456, "alpha": 90.09, "beta": 108.56, "gamma": 119.86}, "sites": [["Pd", "1a", 0, 0, 0], ["Pd", "2i", 0.227, 0.4514, 0.3326], ["Pd", "2i", 0.4442, 0.8856, 0.6679], ["Pt", "2i", 0.3312, 0.6706, 0.9997], ["Ag", "2i", 0.1084, 0.2202, 0.6651]]}}, "notes_on_the_results": {"notes": ["The magnetic order is undecided, since the lowest states are too close to rank with confidence. DFT often gives a metal weak moments that the real one lacks, so this one's may not be real.", "Spin–orbit coupling's change in the states at the Fermi level is so large that it may come from a sharp peak in the density of states, and is then unreliable.", "Spin–orbit coupling takes its largest spin moment from 0.26 to 0.08 μB."]}, "run_times": {"relaxation_and_ground_state": ["The learned potential PET-MAD, first guess at the structure, which DFT may not use (9 atoms): 9 s on 4 vCPUs (Intel Xeon).", "r²SCAN single point (9 atoms, 75 k-points, spin-polarised): 27 s on 4 vCPUs (AMD EPYC).", "r²SCAN single point, 33 runs: from 12 s (9 atoms, 320 k-points, light settings) to 82 s (18 atoms, 180 k-points, spin-polarised, light settings) on 16 vCPUs, summing to 17 min.", "r²SCAN relaxation, 2 runs (9 atoms, 5 steps): 30 s (600 k-points) and 36 s (320 k-points, spin-polarised) on 16 vCPUs (AMD EPYC).", "r²SCAN single point, 17 runs (18 atoms, 160 k-points, spin-polarised, light settings): 49 to 89 s each on 16 vCPUs, summing to 21 min.", "r²SCAN single point with band energies, 2 runs (9 atoms, 600 k-points, bands at 409 k-points, spin-polarised): 40 to 52 s each on 16 vCPUs (AMD EPYC).", "r²SCAN single point with density of states (9 atoms, 140 k-points, 1,120-point k-mesh for the density of states, spin-polarised): 29 s on 16 vCPUs (Intel Xeon).", "r²SCAN+SOC single point with density of states (9 atoms, 140 k-points, 1,120-point k-mesh for the density of states): 2.5 min on 16 vCPUs (AMD EPYC).", "Together these used 12 vCPU-hours."]}}